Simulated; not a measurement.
{"subject": "Diffusion of one Cu adatom on Ir(111) with a quarter monolayer of N", "series": ["Adatoms on Ir(111) with a quarter monolayer of N, in which the adatom changes", "Cu adatoms on Ir(111), with a quarter monolayer of an adsorbate, in which the adsorbate changes"], "substrate": "The cell has Ir₆₄N₄ and one adatom, in 10.84 × 10.84 Å at 60°, and is 23.4 Å high. It was cut from the fcc crystal (a = 3.834 Å in r²SCAN+rVV10), with close-packed rows along x, and its lowest 32 atoms are held. The added element's arrangement is a chosen model, p(2×2) and begun in the fcc hollows, and wasn't compared with others, such as mixed, clustered or misfitted ones. The clean slab was relaxed in each semilocal method, also from one random shake, which found nothing lower by over 0.02 eV. The lowest site's slab was also relaxed without its adatom. It ended under that clean slab, by 0.51 eV in r²SCAN+rVV10 (with atoms moved by up to 1.6 Å), 0.56 eV in PBEsol (with atoms moved by up to 1.6 Å) and 0.54 eV in RPBE (with atoms moved by up to 1.6 Å). So there adsorption energies count from that reconstructed layer, which this cell's size may select, and whose arrangement the site may or may not share. The clean surface's other values, the changes from it and the names of places are of the first structure. No other reconstruction was tried, whatever the real face does.", "method": {"r²SCAN+rVV10": "Plane-wave PAW in the DFT code, with a cutoff of 570 eV (the middle of a smooth one), 3 × 3 k-points centred on Γ, Gaussian smearing of 0.15 eV extrapolated to zero, and a dipole correction. Sites and saddles were run without spin, unless a test of each found a lower magnetic state. Each site and saddle is converged to 0.03 eV/Å on DFT's own forces, and each saddle's DFT curvature along its path is negative or nearly zero, unless a doubt says otherwise. Forces had an SCF tolerance of 1e-6 eV an atom, which is looser than the default. Each energy had the default, and the program's search for lower electronic states.", "PBEsol": "Converged in the same way at its own lattice constant (-0.1%), with a cutoff of 510 eV. Its points began at r²SCAN+rVV10's, and it had no search of its own for other sites or paths.", "RPBE": "Converged in the same way at its own lattice constant (+1.4%), with a cutoff of 510 eV. Its points began at r²SCAN+rVV10's, and it had no search of its own for other sites or paths.", "search": "The learned potential PET-MAD-S v1.6.0, corrected to this case's 244 r²SCAN+rVV10 points, proposed the structures. From 10 unlike places it found 36 sites and traced 204 paths between sites. Exchange with the surface's atoms isn't covered. Every energy here is DFT's, but which sites a saddle joins, and the stability of each point in other directions, rest on that corrected potential.", "left_out": "The energies have no zero-point or thermal part, and no spin–orbit coupling. The cell is neutral, and the surface has no defects but those named."}, "known_errors": ["No measurement on a strained, capped, alloyed or partly covered metal was compared. Against 87 measured barriers on flat faces, mostly of metals, r²SCAN+rVV10's median error is 26% (0.08 eV), more often too high than too low, which misses our mark of 20%. Between cases that share an adatom or a substrate and differ by over 0.1 eV, it has the right order in 169 of 186 pairs, with a mean error of 47% of the mean difference. The measurements have errors too, and those of different laboratories sometimes differ severalfold. On the 67 that all three have, the median errors are 25% in r²SCAN+rVV10, 26% in PBEsol and 19% in RPBE.", "Against 26 measured adsorption energies of metal atoms, nearly all on metals, r²SCAN+rVV10's median error is 26% (0.53 eV; always guessing the measured median gives 15%), and it binds too strongly in 21. That misses our mark of 10%.", "A harder search from other starts, begun on another potential, was made for 24 random cases of this sort. It changed none of 31 barriers by over 0.03 eV, and 2 more had a value in only one of the searches. Rearranged structures are only met by chance, and it met one over 0.1 eV below the usual search's lowest in 1 of those cases. In one its lowest site was 1.6 eV (20%) higher.", "In 15 random cases on flat metals, two more layers with a finer k-mesh and more vacuum changed barriers by a mean of 0.01 eV (2% of their mean size) and at most 0.03 eV, and adsorption energies by a mean of 0.04 eV (1% or less of their mean size) and at most 0.14 eV. In 1 case the larger cell gave no barrier. In one more the two cells' lowest sites were unlike structures, 2.8 eV apart.", "In 11 random cases on flat metals, a wider cell changed barriers by a mean of 0.01 eV (3% of their mean size) and at most 0.07 eV, and adsorption energies by a mean of 0.04 eV (1% of their mean size) and at most 0.11 eV. In one more the two cells' lowest sites were unlike structures, 1.1 eV apart."], "meanings": "An adsorption energy is from the clean slab and the free atom, and is negative where the atom binds. A barrier for hopping is the highest saddle on the lowest route that was found from the adatom's lowest site to a copy of it, less that site's energy. A structure counts as rearranged, and not as a site, if an atom of the slab has left its place, or if the adatom lies over 2 Å below where it would touch the slab from above (by covalent radii). The capping N isn't counted in that height, so a site may lie between the caps or under them. At a site the N may have moved to the next hollow, but not off the slab.", "doubts": ["Some of these results are doubtful; see the notes after them."], "energies_eV": {"barrier for hopping, in the easiest direction": {"r²SCAN+rVV10": 0.775, "PBEsol": 0.8, "RPBE": 0.709}, "adsorption energy": {"r²SCAN+rVV10": -3.546, "PBEsol": -3.445, "RPBE": -2.642}}, "agreement_between_methods": ["The barrier for hopping spans 0.091 eV among these 3 methods, or 12% of their mean size.", "The adsorption energy spans 0.904 eV among these 3 methods, or 28% of their mean size.", "They agree on the sign of each energy that more than one of them gives."], "rates_per_second": {"about": "At 25, 100, 250 and 400 °C, for crossing one copy of that saddle from the site that its barrier counts from, by transition-state theory with no tunnelling or recrossing. The prefactors haven't been checked against measurements, and an error of 0.1 eV in a barrier changes a rate 49-fold at 25 °C and 5.6-fold at 400 °C.", "hopping, in the easiest direction": {"prefactor": "6.2e12, 7.8e12, 1.1e13, 1.4e13 (assumed to be kT/h, so these rates may be tenfold off or more)", "r²SCAN+rVV10": "4.9e-1, 2.7e2, 3.7e5, 2.2e7", "PBEsol": "1.9e-1, 1.2e2, 2.1e5, 1.4e7", "RPBE": "6.4e0, 2.1e3, 1.6e6, 6.9e7", "fastest_over_slowest": "35, 17, 7.5, 4.8"}}, "routes_in_r²SCAN+rVV10": {"barrier for hopping, in the easiest direction": "Routes of this height span the whole plane. On the corrected potential one of them has 8 moves, of 2.6, 2.6, 0.3, 2.6, 2.6, 2.6, 0.3 and 2.6 Å, and advances by (-8.1, 4.7) Å. At its highest saddle it is mostly the surface's atoms that move."}, "sites_and_saddles_in_r²SCAN+rVV10": {"lowest site": {"nearest_neighbours_A": "2 Ir at 2.48, 1 Ir at 2.54", "height_over_the_clean_slab's_outermost_atom_A": 0.82, "most_displaced_atom_of_the_slab": "N, by 1.60 Å, with its neighbours 1 Ir at 1.93, 1 Ir at 1.94, 1 Ir at 1.97 Å", "adatom's_Bader_charge_e": 0.34, "adatom's_Hirshfeld_moment_muB": 0.0, "atoms_around_the_adatom_A": "Cu 0.00 0.00 0.00; Ir 1.23 -0.88 -1.96; Ir -0.22 1.49 -1.98; Ir -1.50 -0.84 -1.87; N -2.91 -1.66 -0.76; Ir 2.57 1.43 -1.89; Ir -2.86 1.56 -1.88; Ir -0.11 -3.26 -1.98; N 2.57 3.04 -0.79"}, "saddle of the hop": {"energy_over_the_lowest_site_eV": 0.775, "nearest_neighbours_A": "1 Ir at 2.46, 1 Ir at 2.52, 1 Ir at 2.53", "height_over_the_clean_slab's_outermost_atom_A": 0.85, "most_displaced_atom_of_the_slab": "N, by 1.58 Å, with its neighbours 1 Ir at 1.93, 1 Ir at 1.94, 1 Ir at 1.95 Å", "adatom's_Bader_charge_e": 0.38, "adatom's_Hirshfeld_moment_muB": 0.0, "change_in_the_work_function_eV": -0.6, "adatom's_rough_share_of_the_motion_along_the_path": 0.0, "atoms_around_the_adatom_A": "Cu 0.00 0.00 0.00; Ir -1.24 -0.64 -2.02; Ir 0.15 1.66 -1.90; Ir 1.49 -0.73 -1.91; N 1.52 2.46 -0.70; N 2.91 -1.51 -0.81; Ir -2.58 1.61 -1.87; Ir 0.16 -3.06 -1.94; Ir 2.86 1.71 -1.92; N -1.23 -3.84 -0.83"}, "other site 1": {"energy_over_the_lowest_site_eV": 0.043, "nearest_neighbours_A": "1 Ir at 2.45, 1 Ir at 2.49, 1 Ir at 2.59", "height_over_the_clean_slab's_outermost_atom_A": 0.8, "most_displaced_atom_of_the_slab": "N, by 1.60 Å, with its neighbours 1 Ir at 1.93, 1 Ir at 1.94, 1 Ir at 1.97 Å", "adatom's_Bader_charge_e": 0.35, "adatom's_Hirshfeld_moment_muB": 0.0, "atoms_around_the_adatom_A": "Cu 0.00 0.00 0.00; Ir 0.21 -1.47 -1.95; Ir -1.23 0.93 -1.95; Ir 1.59 0.89 -1.84; N 1.59 2.53 -0.74; Ir -2.46 -1.38 -1.87; Ir 0.21 3.27 -1.89; Ir 2.94 -1.36 -1.96; Ir 0.21 0.15 -4.12"}, "other site 2": {"energy_over_the_lowest_site_eV": 0.087, "nearest_neighbours_A": "1 Ir at 2.46, 1 Ir at 2.49, 1 Ir at 2.57", "height_over_the_clean_slab's_outermost_atom_A": 0.82, "most_displaced_atom_of_the_slab": "N, by 1.57 Å, with its neighbours 2 Ir at 1.94, 1 Ir at 1.95 Å", "adatom's_Bader_charge_e": 0.36, "adatom's_Hirshfeld_moment_muB": 0.0, "atoms_around_the_adatom_A": "Cu 0.00 0.00 0.00; Ir -0.26 1.43 -1.99; Ir 1.22 -0.92 -1.97; Ir -1.51 -0.94 -1.85; N -1.54 -2.52 -0.66; Ir 2.52 1.37 -1.89; Ir -2.86 1.44 -1.90; Ir -0.20 -3.30 -1.87; N 2.53 2.98 -0.79"}, "other site 3": {"energy_over_the_lowest_site_eV": 0.111, "nearest_neighbours_A": "1 Ir at 2.45, 2 Ir at 2.53", "height_over_the_clean_slab's_outermost_atom_A": 0.86, "most_displaced_atom_of_the_slab": "N, by 1.57 Å, with its neighbours 2 Ir at 1.94, 1 Ir at 1.95 Å", "adatom's_Bader_charge_e": 0.38, "adatom's_Hirshfeld_moment_muB": 0.0, "change_in_the_work_function_eV": -0.61, "atoms_around_the_adatom_A": "Cu 0.00 0.00 0.00; Ir -0.07 1.39 -2.02; Ir -1.33 -0.99 -1.90; Ir 1.36 -0.94 -1.92; N -1.38 -2.57 -0.69; N 2.73 -1.80 -0.80; Ir -2.68 1.42 -1.93; Ir 2.69 1.39 -1.94; Ir -0.07 -3.36 -1.93; N 2.69 2.97 -0.83; N -4.07 0.61 -0.83"}}, "clean_surface": {"work_function_eV": {"r²SCAN+rVV10": 5.8, "PBEsol": 5.78, "RPBE": 5.55}, "top_layer's_d_band_centre_from_the_Fermi_level_eV": {"r²SCAN+rVV10": {"Ir": -2.42}}}, "free_atom": {"moment_muB": {"r²SCAN+rVV10": 1.0, "PBEsol": 1.0, "RPBE": 1.0}}, "notes_on_the_results": {"doubts": ["The search in r²SCAN+rVV10 ended with a site or path that DFT hadn't converged and that might change a barrier.", "The search in r²SCAN+rVV10 stopped at its limit of paths or time, with rival routes untraced, so a barrier may be too high, and the direction that is called the easiest is only the easiest that was found.", "In r²SCAN+rVV10 the routes are those of an earlier round of the search. The last round's corrected potential lost one of them, or put its site or top at a point that DFT hadn't converged, within 0.1 eV."]}, "run_times": ["r²SCAN+rVV10 relaxation of a bulk metal in the DFT code (1 atoms): 12 s on 8 vCPUs (AMD EPYC).", "r²SCAN+rVV10 relaxation of a clean slab (68 atoms): 1,289 s on 16 vCPUs (AMD EPYC).", "search for sites and paths on the learned potential PET-MAD-S v1.6.0 (69 atoms): 148 s on 8 vCPUs (Intel Xeon).", "r²SCAN+rVV10 single points that steer the search in the DFT code, 38 runs (69 atoms): 165 to 654 s each on 16 vCPUs (AMD EPYC, AMD EPYC 9755, Intel Xeon, Intel Xeon 6975P-C, Intel Xeon Platinum 8488C).", "search for sites and paths on the learned potential PET-MAD-S v1.6.0, corrected to the DFT points so far, 3 runs (69 atoms): 242 to 3,273 s each on 8 vCPUs (AMD EPYC, Intel Xeon).", "r²SCAN+rVV10 points that settle a minimum, and its search for lower states, in the DFT code, 8 runs (69 atoms): 756 to 2,652 s each on 16 vCPUs (AMD EPYC, AMD EPYC 9755, Intel Xeon, Intel Xeon Platinum 8488C).", "r²SCAN+rVV10 points that settle a saddle, and its search for lower states, in the DFT code, 20 runs (69 atoms): 930 to 3,109 s each on 16 vCPUs (AMD EPYC, AMD EPYC 9755, Intel Xeon, Intel Xeon 6975P-C, Intel Xeon Platinum 8375C).", "search for sites and paths on the learned potential PET-MAD-S v1.6.0, corrected to the DFT points so far, 13 runs (69 atoms): 3,790 to 18,979 s each on 16 vCPUs (AMD EPYC, Intel Xeon).", "r²SCAN+rVV10 single points that steer the search in the DFT code (69 atoms): 19 s on one H100.", "r²SCAN+rVV10 points that settle a saddle, and its search for lower states, in the DFT code (69 atoms): 70 s on one H100.", "r²SCAN+rVV10 single point of a clean slab, with the search for lower states, in the DFT code (68 atoms): 1,452 s on 16 vCPUs (AMD EPYC).", "r²SCAN+rVV10 states of a free atom in the DFT code (1 atoms): 40 s on 8 vCPUs (AMD EPYC).", "PBEsol relaxation of a bulk metal in the DFT code (1 atoms): 8 s on 8 vCPUs (AMD EPYC).", "PBEsol relaxation of a clean slab, 2 runs (68 atoms): 61 to 479 s each on 16 vCPUs (Intel Xeon).", "PBEsol single point of a clean slab, with the search for lower states, in the DFT code (68 atoms): 779 s on 16 vCPUs (Intel Xeon).", "PBEsol states of a free atom in the DFT code (1 atoms): 11 s on 8 vCPUs (AMD EPYC).", "PBEsol points that settle a minimum, and its search for lower states, in the DFT code, 3 runs (69 atoms): 30 to 33 s each on one H100.", "PBEsol points that settle a saddle, and its search for lower states, in the DFT code, 2 runs (69 atoms): 45 to 47 s each on one H100.", "RPBE relaxation of a bulk metal in the DFT code (1 atoms): 9 s on 8 vCPUs (AMD EPYC).", "RPBE relaxation of a clean slab, 2 runs (68 atoms): 99 to 802 s each on 16 vCPUs (AMD EPYC, Intel Xeon).", "RPBE single point of a clean slab, with the search for lower states, in the DFT code (68 atoms): 620 s on 16 vCPUs (Intel Xeon).", "RPBE states of a free atom in the DFT code (1 atoms): 12 s on 8 vCPUs (AMD EPYC).", "RPBE points that settle a minimum, and its search for lower states, in the DFT code, 3 runs (69 atoms): 31 to 49 s each on one H100.", "RPBE points that settle a saddle, and its search for lower states, in the DFT code, 2 runs (69 atoms): 41 to 44 s each on one H100.", "r²SCAN+rVV10 relaxation of a clean slab (68 atoms): 13 s on one H100.", "r²SCAN+rVV10 single point of a clean slab, with the search for lower states, in the DFT code (68 atoms): 43 s on one H100.", "PBEsol relaxation of a clean slab (68 atoms): 15 s on one H100.", "PBEsol single point of a clean slab, with the search for lower states, in the DFT code (68 atoms): 26 s on one H100.", "RPBE relaxation of a clean slab (68 atoms): 11 s on one H100.", "RPBE single point of a clean slab, with the search for lower states, in the DFT code (68 atoms): 24 s on one H100."]}